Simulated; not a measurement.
{"formula": "NdRh3C", "space_group": "Pm-3m", "property": "Seebeck coefficient against doping and temperature", "of": {"carriers": "electrons"}, "method": {"name": "Boltzmann equation at a constant relaxation time, on r²SCAN's bands with spin–orbit coupling", "program": "VASP 6.6.1 and BoltzTraP2 26.3.1", "known_error": "In our tests on six undoped semimetals at 300 K, it had the wrong sign in four, and missed the measured coefficients by 9 to 177 μV/K. In later tests with our DFT code on ScAs and WSi₂, whose bands overlap by over 1 eV, it had the right signs, and missed their small coefficients by up to 7 μV/K. Our only test on a doped crystal whose bands overlap by over 0.1 eV in r²SCAN was Cu₃SbSe₄, which is really a semiconductor, and there it missed measured coefficients by up to 340 μV/K."}, "notes": ["The bands are VASP's, with its own PAW files, since our DFT code can't give spin–orbit coupling with the PAW files that we made to hold 4f in the core. So their gap without the coupling can differ from the ground state's.", "Each mass is that of one parabolic band with as many electrons and the same conductivity or Seebeck coefficient. Those are of the electrons alone, and count the undoped crystal's own among them.", "While one sign of carrier conducts, the coefficient depends on how the relaxation time changes with energy, and not on its length. The second set of values has scattering in proportion to the density of states, which in doped crystals missed measurements by more, nearly always falling short, and sometimes had the wrong sign. Among undoped semimetals it had the measured sign in CoSi, NbP, NbAs, TaAs and ScAs, but on r²SCAN's bands not in Fe₂VAl.", "Doping only moves the Fermi level in the static crystal's bands, which is crude at 10²¹ per cm³. Phonon drag and polarons are left out, and whether the crystal can be so doped or so heated isn't calculated.", "The remaining notes are on the crystal's structure and ground state.", "Nd is calculated as trivalent, with its 4f electrons held in the core, so their moment and levels are left out. Its PAW file is pslibrary's, regenerated with an added f projector that was set by agreement with VASP."], "caution": "Some of these results are doubtful; see the notes after them.", "structure": {"cell": {"a": 4.204}, "sites": [["Nd", "1a", 0, 0, 0], ["Rh", "3c", 0, 0.5, 0.5], ["C", "1b", 0.5, 0.5, 0.5]], "relaxed_in": "r²SCAN", "starting_structure": "a calculated one from the Materials Project"}, "values": {"net_doping_per_cm3": [1e+18, 1e+19, 1e+20, 1e+21], "seebeck_coefficient_microvolt_per_K": {"300 K": [-7, -7, -7, -7], "600 K": [-12, -12, -12, -14], "900 K": [-13, -13, -14, -20]}, "seebeck_coefficient_with_scattering_by_density_of_states_microvolt_per_K": {"300 K": [8, 8, 8, 11], "600 K": [21, 21, 21, 23], "900 K": [29, 29, 30, 34]}, "conductivity_over_relaxation_time_1e18_per_ohm_m_s": {"300 K": [140, 140, 140, 150], "600 K": [140, 140, 140, 150], "900 K": [140, 140, 140, 150]}, "undoped_seebeck_coefficient_microvolt_per_K": {"300 K": -7, "600 K": -12, "900 K": -13}, "undoped_seebeck_coefficient_with_scattering_by_density_of_states_microvolt_per_K": {"300 K": 8, "600 K": 21, "900 K": 29}, "undoped_conductivity_over_relaxation_time_1e18_per_ohm_m_s": {"300 K": 140, "600 K": 140, "900 K": 140}, "undoped_carriers_of_each_sign_per_cm3": {"300 K": 1.3e+21, "600 K": 1.3e+21, "900 K": 1.4e+21}, "fermi_level_above_the_conduction_band_bottom_eV": {"300 K": [0.24, 0.24, 0.25, 0.33], "600 K": [0.23, 0.23, 0.24, 0.33], "900 K": [0.22, 0.22, 0.23, 0.31]}, "conductivity_mass_in_electron_masses": {"300 K": [0.89, 0.89, 0.89, 0.95], "600 K": [0.92, 0.92, 0.93, 0.98], "900 K": [0.97, 0.97, 0.98, 1.0]}, "seebeck_mass_in_electron_masses": {"300 K": [1.6, 1.6, 1.5, 1.5], "600 K": [1.6, 1.6, 1.6, 1.6], "900 K": [1.7, 1.7, 1.7, 1.7]}, "highest_power_factor_over_relaxation_time_1e10_W_per_m_K2_s": {"300 K": 0.72, "600 K": 3.0, "900 K": 6.1}, "doping_at_that_power_factor_per_cm3": {"300 K": 1e+21, "600 K": 1e+21, "900 K": 1e+21}, "seebeck_coefficient_at_that_power_factor_microvolt_per_K": {"300 K": -7, "600 K": -14, "900 K": -20}, "overlap_of_these_bands_eV": 1.6}, "ground_state": {"method": "r²SCAN", "program": "our DFT code", "energy_above_hull_meV_per_atom": 0, "magnetic_order_without_4f_moments": "none"}, "notes_on_the_results": {"notes": ["The undoped crystal's own electrons and holes change the coefficient by 10 μV/K or more up to 10²¹ per cm³ at 300 K, up to 10²¹ at 600 K and up to 10²¹ at 900 K, and the second set's often at heavier doping and lower temperature too. Those values hang on the overlap, and on giving electrons and holes the same relaxation time. r²SCAN can close a real gap. In our DFT code and without spin–orbit coupling, HSE06 gives these bands no gap.", "The bands have an overlap of 1.60 eV, against an overlap of 1.67 eV without spin–orbit coupling. A narrow gap or an overlap can change much with the method, and these results with it. The 4f electrons of Nd are held in the core. That leaves out their moments, which would scatter the carriers, and their levels, which may lie in the gap and trap them.", "Within 0.3 eV of their bottom, the conduction bands have minima at Γ (one valley, shared by 2 bands).", "BoltzTraP2 interpolated the bands from 645 k-points that symmetry leaves distinct, and misses further points in and around the overlap by about 1 meV.", "If the real crystal has a gap, even HSE06 may leave it too narrow or closed, since the structure was relaxed without one, which can move the bonds that set it.", "The undoped values hang on the overlap, and the coefficient above all on the assumption that electrons and holes have the same relaxation time. At 300, 600 and 900 K the two sets disagree even in its sign, so the bands alone don't settle it.", "The highest power factor is sought among the dopings of 10¹⁷ to 10²¹ per cm³ that give the coefficient the carriers' own sign, and leave the Fermi level within 0.5 eV of the overlap. At 300, 600 and 900 K it is still rising at one of those limits. At 300, 600 and 900 K its coefficient is under 100 μV/K in size, so the carriers' own conduction of heat would leave a poor thermoelectric."]}, "run_times": {"this_property": ["VASP, r²SCAN single point, 2 runs (5 atoms): 26 s (54 k-points, light settings) and 59 s (686 k-points) on 4 vCPUs (AMD EPYC).", "VASP, r²SCAN single point with band energies (5 atoms, 686 k-points, bands at 78 k-points): 2.0 min on 4 vCPUs (AMD EPYC).", "VASP, r²SCAN+SOC single point with band energies, 4 runs (5 atoms, 686 k-points): from 3.8 min (bands at 28 k-points) to 12 min (bands at 252 k-points) on 16 vCPUs, summing to 35 min.", "BoltzTraP2, band interpolation and Boltzmann transport (5 atoms, 9 bands, 645 irreducible k-points): 27 s on 4 vCPUs (AMD EPYC).", "BoltzTraP2, band interpolation and search for valleys (5 atoms, 9 bands, 645 irreducible k-points): 22 s on 4 vCPUs (AMD EPYC).", "Together these used 9.7 vCPU-hours."]}}